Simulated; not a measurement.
{"formula": "Si2SeS3", "space_group": "Cm", "property": "point defect", "of": {"defect": "Se on S's site", "site": ["S", "2a", 0.6164, 0, 0.3186]}, "method": {"name": "HSE06 supercell at one k-point, with the atoms held where r²SCAN+rVV10 left them after a search in PBEsol, and corrected for its size", "program": "VASP 6.6.1, with our DFT code for the band gap and the permittivities, and pydefect 0.10.1 for the correction", "known_error": "This sort of defect wasn't checked systematically, but donors' levels deeper than 0.1 eV were 0.3 eV from measured ones on average, and anion vacancies' 0.5 eV; it binds localised holes less deeply than our study in r²SCAN, by up to 2 eV in the widest gaps."}, "notes": ["Charges from +2 to −2 were calculated, in a supercell of 48 atoms whose images lie 11.2 Å apart. There, at one mean-value k-point, away from Γ, VASP relaxed 16 defect structures with PBEsol, and then, with r²SCAN+rVV10, the best at each charge that the defect held. A relaxation stops, often at its first step in the second functional, once it is predicted to gain under 4 meV more in the first or 8 meV in the second, and that gain is counted. One that runs out of steps may have up to 50 meV left. The size correction (after Kumagai and Oba) uses a static permittivity of 3.7 to 8.0 by axis. Of three sites it is on the one that is lowest at a charge of 0, by 0.01 and 0.02 eV in PBEsol. Its other charges were started only there, and on another site its levels may differ.", "An electron that might trap itself beside it wasn't sought. Only the nearest neighbours are listed, so longer bonds may be left out.", "The remaining notes are on the crystal's structure and ground state.", "The gap in r²SCAN+rVV10 is typically 20 to 30% too narrow, by our tests."], "caution": "Some of these results are doubtful; see the notes after them.", "structure": {"cell": {"a": 11.173, "b": 5.597, "c": 5.618, "beta": 119.97}, "sites": [["Si", "4b", 0, 0.2472, 0], ["Se", "2a", 0.3722, 0, 0.6461], ["S", "2a", 0.1181, 0, 0.9115], ["S", "2a", 0.6164, 0, 0.3186], ["S", "2a", 0.8865, 0, 0.1012]], "relaxed_in": "r²SCAN+rVV10", "starting_structure": "a calculated one from the Open Quantum Materials Database"}, "values": {"host_band_gap_eV": 3.49, "stable_charges": [0], "transition_levels": []}, "ground_state": {"method": "r²SCAN+rVV10", "program": "our DFT code", "energy_above_hull_meV_per_atom": 13, "magnetic_order": "none"}, "notes_on_the_results": {"notes": ["VASP then ran HSE06 on two of the defect's structures and on the perfect cell, with the atoms held. Those are the states that were stable in r²SCAN or might become so, and the hybrid hasn't tested any other charge. The valence-band top is the perfect cell's highest level, moved by r²SCAN's step from its k-point to the true top, and the gap of 3.5 eV is HSE06's by our DFT code.", "The defect is neutral at every Fermi level, with no level found in the gap. No positive state was found to be stable in the gap (though the crossing (+1/0) lies only 0.16 eV inside the valence band). No negative state was found to be stable in the gap.", "Counting from the valence-band top, the study from r²SCAN+rVV10's energies, in the same gap, has (+1/0) at 0.19 eV. That study's energy at a charge of +1 isn't plain r²SCAN's, whose self-interaction tends to spread a carrier. The trapped hole's energy is taken from its orbital, as calculated in the same structure without that carrier.", "At a charge of 0, it has 2 Si at 2.28 Å, where S had 2 Si at 2.14 Å.", "HSE06 often makes so wide a gap too narrow, by a few tenths of an eV or, in the widest, by over 2 eV, so levels may lie further from one edge or both than is given, and one just inside the true gap may be missed."]}, "run_times": {"this_property": ["Our DFT code, r²SCAN single point, 2 runs (6 atoms): 8 s (4×4×4 k-mesh) and 14 s (245 k-points) on 4 vCPUs (AMD EPYC).", "Our DFT code, r²SCAN single point with band energies, 4 runs (6 atoms): from 8 s (4×4×4 k-mesh, bands at 10 k-points) to 18 s (4×4×4 k-mesh, bands at 132 k-points) on 4 vCPUs (AMD EPYC), summing to 46 s.", "Our DFT code, HSE06 single point with band energies (6 atoms, 4×4×4 k-mesh, bands at 2 k-points): 34 s on 16 vCPUs (AMD EPYC).", "Our DFT code, r²SCAN DFPT Γ-point phonons, permittivity and Born charges with their ground state (6 atoms, 4×4×4 k-mesh, further k-points of its own for the field's response): 16 s on 16 vCPUs (AMD EPYC).", "pydefect, finite-size charge corrections, 18 runs: 2 to 5 s each on 4 vCPUs, summing to 43 s.", "Its runs, timed or not, include those on the perfect crystal, and the semilocal search for the defect's structures."]}}